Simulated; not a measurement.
{"formula": "C21H17NO", "space_group": "Pc", "property": "orbital make-up of the electronic states", "method": {"name": "r²SCAN+rVV10, with Löwdin's projections of the states", "program": "our DFT code", "known_error": "In our tests on 61 crystals, our DFT code and VASP agreed within 0.05 eV on a centre and 1 point on a share nine times in ten, but another choice of orbitals often changes a share by 10 to 60% of itself, and typically moves a centre by 0.1 eV, or by 0.3 for an early metal's d and 0.7 for a metal's p."}, "notes": ["Our DFT code projects the states on free atoms' orbitals, made orthogonal by Löwdin's method, and our own script averages over energy, so counts and shares are approximate.", "A shell's centre is the mean energy of the middle 80% of its filled states, over all its element's atoms, and its marks are the means around their 10% and 90% points. Its count includes its share of the bonds, so a formally empty shell has one too.", "What a shell has below the lowest energy that is counted, as in the 2s bands of N, O and F, is left out, so its count can be short.", "Energies are from the valence-band top, and states are counted down to −12 eV. A shell may have gaps between its marks, so its centre is a mean and needn't be a level. Weight in a distant band can pull a mark far out, and the centre too.", "The shares of the highest filled and the lowest empty state are means over any states that are degenerate with them. Those within 0.3 eV can differ, since a flatter band nearby can outweigh that state.", "The rest of the states lies in shells that aren't named, such as most elements' outer s, or in no orbital, as between the atoms.", "The remaining notes are on the crystal's structure and ground state.", "In a crystal of molecules, the gap in r²SCAN+rVV10 was typically 35 to 45% narrower than by G₀W₀ in our tests."], "values": {"filled_shells": {"C 2p": {"electrons_per_atom": 2.8, "centre_eV": -4.71, "lower_mark_eV": -9.2, "upper_mark_eV": -1.1}, "H 1s": {"electrons_per_atom": 0.7, "centre_eV": -5.67, "lower_mark_eV": -9.6, "upper_mark_eV": -2.8}, "O 2p": {"electrons_per_atom": 4.7, "centre_eV": -2.87, "lower_mark_eV": -6.5, "upper_mark_eV": -0.6}, "N 2p": {"electrons_per_atom": 3.1, "centre_eV": -4.46, "lower_mark_eV": -8.7, "upper_mark_eV": -0.5}}, "shares_within_0.3_eV_of_the_valence_band_top_percent": {"C 2p": 75, "H 1s": 11, "N 2p": 9, "O 2p": 3, "the rest": 1}, "shares_within_0.3_eV_of_the_conduction_band_bottom_percent": {"C 2p": 86, "O 2p": 3, "H 1s": 3, "N 2p": 2, "the rest": 6}, "shares_of_the_highest_filled_state_percent": {"C 2p": 72, "H 1s": 14, "N 2p": 11, "O 2p": 2, "the rest": 1}, "shares_of_the_lowest_empty_state_percent": {"C 2p": 82, "O 2p": 5, "H 1s": 4, "N 2p": 3, "the rest": 7}}, "structure": {"cell": {"a": 15.314, "b": 6.773, "c": 7.166, "beta": 93.75}, "sites": [["C", "2a", 0, 0.107, 0], ["C", "2a", 0.025, 0.3906, 0.2009], ["C", "2a", 0.0874, 0.1109, 0.9577], ["C", "2a", 0.1119, 0.3946, 0.157], ["C", "2a", 0.1433, 0.2554, 0.0351], ["C", "2a", 0.2702, 0.2469, 0.5298], ["C", "2a", 0.3039, 0.1283, 0.676], ["C", "2a", 0.3265, 0.3665, 0.435], ["C", "2a", 0.3929, 0.1293, 0.7282], ["C", "2a", 0.4155, 0.3668, 0.4862], ["C", "2a", 0.4502, 0.2481, 0.633], ["C", "2a", 0.5453, 0.2489, 0.6821], ["C", "2a", 0.579, 0.2326, 0.8682], ["C", "2a", 0.6037, 0.268, 0.5401], ["C", "2a", 0.6689, 0.2384, 0.9078], ["C", "2a", 0.6935, 0.2709, 0.5797], ["C", "2a", 0.7192, 0.2309, 0.0934], ["C", "2a", 0.7254, 0.2564, 0.7649], ["C", "2a", 0.8188, 0.2506, 0.8389], ["C", "2a", 0.876, 0.2463, 0.1759], ["C", "2a", 0.9682, 0.2487, 0.1197], ["H", "2a", 0.0008, 0.4973, 0.2978], ["H", "2a", 0.111, 0.0006, 0.8636], ["H", "2a", 0.155, 0.5072, 0.2184], ["H", "2a", 0.2115, 0.2591, 0.0018], ["H", "2a", 0.2007, 0.2458, 0.4898], ["H", "2a", 0.2609, 0.0322, 0.7489], ["H", "2a", 0.3017, 0.4602, 0.3207], ["H", "2a", 0.4181, 0.0335, 0.8405], ["H", "2a", 0.4585, 0.4618, 0.4124], ["H", "2a", 0.5348, 0.2189, 0.9801], ["H", "2a", 0.5778, 0.2763, 0.3957], ["H", "2a", 0.705, 0.1004, 0.176], ["H", "2a", 0.7072, 0.3614, 0.1784], ["H", "2a", 0.7389, 0.2808, 0.4701], ["H", "2a", 0.8543, 0.3858, 0.8092], ["H", "2a", 0.8531, 0.1259, 0.7809], ["H", "2a", 0.9574, -0.01, 0.9446], ["O", "2a", 0.8609, 0.2592, 0.3434], ["N", "2a", 0.8107, 0.2291, 0.0418]], "relaxed_in": "r²SCAN+rVV10", "starting_structure": "a measured one from the Crystallography Open Database"}, "ground_state": {"method": "r²SCAN+rVV10", "program": "our DFT code", "energy_above_hull_meV_per_atom": 163, "magnetic_order": "none"}, "notes_on_the_results": {"notes": ["The remaining notes are on the crystal's structure and ground state.", "Its volume ends 7% smaller than in the measured structure from which it began. The calculation leaves out thermal and zero-point expansion."]}, "run_times": {"this_property": ["Our DFT code, r²SCAN+rVV10 single point with density of states (80 atoms, 48 k-points, 256-point k-mesh for the density of states): 8.6 min on 16 vCPUs (Intel Xeon)."]}}